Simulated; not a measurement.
{"formula": "Gd2TiO5", "space_group": "P2_1/c", "property": "magnetic ground state among collinear orders", "method": {"name": "r²SCAN", "program": "dft", "known_error": "On compounds whose moments are Gd's in our tests, it told rightly whether a magnet has a net moment or is an antiferromagnet in 74 of 88, and gave a net moment to 14 of the 68 antiferromagnets. Its competing phases and elements may have used one too. Put on one zero, their energies agreed within 0.13 meV per atom in nine of ten, but about one magnetic run in fifty ended in another state."}, "notes": ["The moments are spins alone, and a site's is that within a sphere whose radius is about 0.4 of its atom's shortest bond.", "A label such as Gd1 counts that element's sites, in the structure's order.", "In a wide-gap oxide of Ti, V, Nb, Ta, Mo or W, the gap in r²SCAN is typically 0 to 15% below the measured edge of absorption, by our tests."], "caution": "Some of these results are doubtful; see the notes after them.", "structure": {"cell": {"a": 9.495, "b": 7.067, "c": 6.916, "beta": 97.53}, "sites": [["Gd", "4e", 0.0316, 0.1194, 0.228], ["Gd", "4e", 0.3489, 0.1442, 0.9716], ["Ti", "4e", 0.2992, 0.6027, 0.9733], ["O", "4e", 0.1035, 0.1198, 0.9134], ["O", "4e", 0.107, 0.6439, 0.9638], ["O", "4e", 0.2803, 0.0711, 0.2722], ["O", "4e", 0.3604, 0.0697, 0.653], ["O", "4e", 0.4042, 0.6815, 0.4821]], "relaxed_in": "r²SCAN", "starting_structure": "a calculated one from the Alexandria database"}, "values": {"magnetic_order": "antiferromagnetic", "kind_of_order_is_decided_in_this_method": false, "net_moment_μB_per_formula_unit": 0.0, "site_moments_μB": {"Gd1": [6.85, -6.85], "Gd2": [6.85, -6.85]}, "list_of_orders": [{"order": "the ground state's order (spins opposed in all of the Gd2–Gd2 pairs at 3.50 Å, all of the Gd1–Gd1 pairs at 3.56 Å and all of the Gd1–Gd2 pairs at 3.66 Å)", "energy_meV_per_magnetic_atom": -3.0}, {"order": "spins opposed in all of the Gd2–Gd2 pairs at 3.50 Å, all of the Gd1–Gd1 pairs at 3.56 Å and half of the Gd1–Gd2 pairs at 3.66 Å", "energy_meV_per_magnetic_atom": -2.8}, {"order": "spins opposed in half of the Gd2–Gd2 pairs at 3.50 Å, all of the Gd1–Gd1 pairs at 3.56 Å and 3/4 of the Gd1–Gd2 pairs at 3.66 Å", "energy_meV_per_magnetic_atom": -2.7}, {"order": "parallel spins", "energy_meV_per_magnetic_atom": 0}]}, "ground_state": {"method": "r²SCAN", "program": "dft", "energy_above_hull_meV_per_atom": 48}, "notes_on_the_results": {"notes": ["By their coarse meshes of k-points, the list's energies can be several meV off.", "The crystal lies 48 meV per atom above another structure of this formula, one from the Materials Project in space group Pnma.", "The magnetic order is undecided, since the lowest states are too close to rank with confidence. One of them has a net moment of 3.5 μB per formula unit, and the values are for another. Spins are opposed in all of the Gd2–Gd2 pairs at 3.50 Å and in all of the Gd1–Gd1 pairs at 3.56 Å.", "This is the lowest state found from 52 collinear starts. The list's distances and energies, per Gd, are from rougher runs with fewer k-points, on the structure relaxed from parallel spins. With the full k-points, and relaxed only where that promised a gain, this state lies 3.0 meV per Gd below parallel spins. Relaxing this order promised next to no gain, so its structure is the one to which the parallel start relaxed. The list leaves out further states, from −2.7 up."]}}